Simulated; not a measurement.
{"formula": "V6GaSi", "space_group": "Pm-3", "property": "surface energy and work function", "of": {"face": "(1 1 0)", "terminations": ["half a plane of V, with GaSi at 0.83 Å beneath it as cut", "half a plane of V, with 2 V at 0.83 Å and 2 V at 1.67 Å beneath it as cut"]}, "method": {"name": "r²SCAN on a slab", "program": "dft"}, "notes": ["The cut leaves half of one plane on each side, and a face that ends in a whole plane can have very different values.", "The cut breaks 38.1 V–V (2.29 to 2.89 Å), 15.9 V–Ga (2.65 Å) and 15.9 V–Si (2.62 Å) bonds per nm², for the two new faces together.", "The slab's two sides differ, so its energy and stress are their means, and any pair of numbers is in the order of the terminations.", "The slab is bare and stoichiometric. A learned potential (PET-OMat) chose its cut and starting positions, from which r²SCAN relaxed it, with its middle held."], "caution": "Some of these results are doubtful; see the notes after them.", "values": {"mean_surface_energy_J_per_m2": null, "work_function_eV": null}, "structure": {"cell": {"a": 4.716}, "sites": [["V", "6f", 0.2567, 0, 0.5], ["Ga", "1a", 0, 0, 0], ["Si", "1b", 0.5, 0.5, 0.5]], "relaxed_in": "r²SCAN", "starting_structure": "a calculated one from the Materials Project", "slab": {"atoms": 64, "thickness_A": 13.3, "surface_cell": {"a": 4.72, "b": 13.34, "gamma": 90.0}}}, "ground_state": {"method": "r²SCAN", "program": "dft", "energy_above_hull_meV_per_atom": 27, "magnetic_order": "ferromagnetic"}, "notes_on_the_results": {"notes": ["Those differ slightly, which adds to the error of any difference between the runs, and can by itself fail a check.", "The slab, or the cell that it's set against, may not have kept the crystal's state of spins and orbitals. So its figures are unreliable, and none is given as a value.", "The remaining notes are on the crystal's structure and ground state.", "DFT often gives a metal weak moments that the real one lacks, so this one's may not be real."], "on_the_method": {"known_error": "None applies, since it gives no value."}}, "run_times": {"this_property": ["The learned potential PET-OMat, first guess at the structure, which DFT may not use (8 atoms): 7 s on 4 vCPUs (AMD EPYC).", "The learned potential PET-OMat, screening and relaxations of candidate slabs, 3 runs (at most 96 atoms): from 60 s (1 face) to 2.6 min (9 faces) on 16 vCPUs, summing to 5.0 min.", "r²SCAN relaxation in a fixed cell, with its SCF unconverged (24 atoms, 64 k-points, spin-polarised, cell with vacuum): 12 min on 16 vCPUs (Intel Xeon).", "r²SCAN relaxation in a fixed cell, 3 runs (spin-polarised, cell with vacuum): from 29 min (32 atoms, 48 k-points, 5 steps) to 77 min (24 atoms, 64 k-points, 5 steps) on 16 vCPUs (Intel Xeon), summing to 2.9 h.", "r²SCAN single point, 13 runs (spin-polarised): from 29 s (8 atoms, 2,016 k-points) to 19 min (64 atoms, 60 k-points, cell with vacuum) on 16 vCPUs (Intel Xeon), summing to 53 min.", "r²SCAN relaxation in a fixed cell, 4 runs (spin-polarised, cell with vacuum): from 3.2 min (64 atoms, 24 k-points, 6 steps) to 15 min (64 atoms, 24 k-points, 8 steps) on 16 vCPUs, summing to 40 min.", "Together these used 76 vCPU-hours.", "These runs were for 7 cuts of its faces together."]}}